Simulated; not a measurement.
{"formula": "HfSnS3", "space_group": "Pnma", "property": "point defect", "of": {"defect": "Sn vacancy"}, "method": {"name": "HSE06 supercell at one k-point, with the atoms held where r²SCAN+rVV10 left them after a search in PBEsol, and corrected for its size", "program": "VASP 6.6.1, with our DFT code for the band gap and the permittivities, and pydefect 0.10.1 for the correction"}, "notes": ["Charges from +2 to −2 were calculated, in a supercell of 60 atoms whose images lie 9.9 Å apart. There, at one mean-value k-point, away from Γ, VASP relaxed 23 defect structures with PBEsol, and then, with r²SCAN+rVV10, the best at each charge that the defect held. A relaxation stops, often at its first step in the second functional, once it is predicted to gain under 4 meV more in the first or 8 meV in the second, and that gain is counted. One that runs out of steps may have up to 50 meV left. The size correction (after Kumagai and Oba) uses a static permittivity of 15 to 28 by axis.", "At a charge of 0 or above, the vacancy's holes can bond the anions around it in many ways. So further starting structures brought those anions together, or moved one towards the empty site. The most promising new structures, if any, were also relaxed in r²SCAN+rVV10, and count where it finds them clearly lower. A still lower one isn't ruled out.", "Only the nearest neighbours are listed, so longer bonds may be left out.", "The remaining notes are on the crystal's structure and ground state.", "The gap in r²SCAN+rVV10 is typically 20 to 30% too narrow, by our tests."], "caution": "Some of these results are doubtful; see the notes after them.", "values": {"host_band_gap_eV": 1.67, "stable_charges": null, "transition_levels": [{"charges": "+2/0", "above_valence_band_eV": null, "below_conduction_band_eV": null}, {"charges": "0/-2", "above_valence_band_eV": 0.6, "below_conduction_band_eV": 1.07}]}, "structure": {"cell": {"a": 9.232, "b": 3.694, "c": 13.888}, "sites": [["Hf", "4c", 0.1604, 0.25, 0.0498], ["Sn", "4c", 0.0439, 0.25, 0.6712], ["S", "4c", 0.0142, 0.25, 0.8933], ["S", "4c", 0.1723, 0.25, 0.4942], ["S", "4c", 0.2691, 0.25, 0.2158]], "relaxed_in": "r²SCAN+rVV10", "starting_structure": "a measured one from the Crystallography Open Database"}, "ground_state": {"method": "r²SCAN+rVV10", "program": "our DFT code", "energy_above_hull_meV_per_atom": 0, "magnetic_order": "none"}, "notes_on_the_results": {"notes": ["VASP then ran HSE06 on five of the defect's structures and on the perfect cell, with the atoms held. Those are the states that were stable in r²SCAN or might become so, and the hybrid hasn't tested any other charge. The valence-band top is the perfect cell's highest level, moved by r²SCAN's step from its k-point to the true top, and the gap of 1.7 eV is HSE06's by our DFT code. These values leave out spin–orbit coupling, which hardly changes the ground state's gap.", "As the Fermi level rises through the gap, the defect's charge seems to go from +2 to 0, then −2. (+2/0) isn't settled: at a charge of +1, its electron might trap itself in so polar a crystal, and no distortion that would trap it was calculated. Whatever that state's energy, the charges +2 and 0 cross 0.18 eV above the valence-band top and 1.49 eV below the conduction-band bottom. The charge of 0 may not be stable at all, since the state at a charge of +1 may lie lower. (0/−2) lies 0.60 eV above the valence-band top and 1.07 eV below the conduction-band bottom. It takes more than one electron at once (negative U), and there the charge −1 lies 0.37 eV higher.", "Counting from the valence-band top, the study from r²SCAN+rVV10's energies, in the same gap, has (+2/0) unsettled at 0.08 eV; (0/−2) at 0.44 eV.", "At a charge of −2, its 4 nearest S (at first 2.60 to 3.10 Å away) move by up to 0.2 Å outwards. At a charge of 0, one S atom nearby moves 1.1 Å towards the site, and then has 1 S at 2.10 Å and 1 Hf at 2.55 Å, while one other S atom moves 0.6 Å towards the site. At a charge of +2, one S atom nearby moves 2.2 Å, into the empty site, and then has 2 S at 2.09 Å."], "on_the_method": {"known_error": "This sort of defect wasn't checked systematically, but donors' levels deeper than 0.1 eV were 0.3 eV from measured ones on average, and anion vacancies' 0.5 eV."}}, "run_times": {"this_property": ["Our DFT code, r²SCAN single point, 2 runs (20 atoms): 7 s (20 k-points) and 30 s (84 k-points) on 4 vCPUs (AMD EPYC).", "Our DFT code, r²SCAN single point with band energies, 2 runs (20 atoms, 20 k-points): 11 s (bands at 20 k-points) and 14 s (bands at 92 k-points) on 16 vCPUs (AMD EPYC).", "Our DFT code, HSE06 single point with band energies (20 atoms, 32 k-points, bands at 4 k-points): 3.8 min on 32 vCPUs (AMD EPYC).", "Our DFT code, r²SCAN single point with band energies (20 atoms, 48 k-points, bands at 4 k-points): 32 s on 4 vCPUs (AMD EPYC).", "Our DFT code, r²SCAN DFPT Γ-point phonons, permittivity and Born charges with their ground state (20 atoms, 60 k-points, further k-points of its own for the field's response): 3.5 min on 16 vCPUs (AMD EPYC).", "pydefect, finite-size charge corrections, 29 runs: 2 to 6 s each on 4 vCPUs, summing to 72 s.", "Its runs, timed or not, include those on the perfect crystal, and the semilocal search for the defect's structures."]}}